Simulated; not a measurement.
{"formula": "NaTiO(AsO4)", "space_group": "P2_1/c", "property": "Bader charges", "method": {"name": "r²SCAN, with Bader's analysis of the density", "program": "our DFT code", "known_error": "In our tests on over 100 crystals, our DFT code's and VASP's mean charges of an element differed by 0.01 e in the median, and by about 0.3 e at most, in perchlorates, where our DFT code's match a calculation with all the electrons."}, "notes": ["Sites are numbered by element in the order of the structure's list, and are given only where an element's atoms differ by 0.05 e or more.", "A Bader charge is not an oxidation state: in a salt it's usually smaller, and in an alloy it also counts how the atoms share the space.", "Our own script averages the atoms' charges, and gives any maximum of the density on a bond between two like atoms of a non-metal or metalloid to those atoms.", "The remaining notes are on the crystal's structure and ground state.", "In a wide-gap oxide of Ti, V, Nb, Ta, Mo or W, the gap in r²SCAN is typically 0 to 15% below the measured edge of absorption, by our tests."], "structure": {"cell": {"a": 6.716, "b": 8.779, "c": 7.192, "beta": 114.54}, "sites": [["Na", "4e", 0.2474, 0.075, 0.2367], ["Ti", "4e", 0.2523, 0.7434, 0.9829], ["As", "4e", 0.2495, 0.0678, 0.7486], ["O", "4e", 0.0563, 0.1827, 0.5813], ["O", "4e", 0.1507, 0.5408, 0.3858], ["O", "4e", 0.2502, 0.6856, 0.7511], ["O", "4e", 0.3562, 0.5381, 0.1162], ["O", "4e", 0.4355, 0.1878, 0.913]], "relaxed_in": "r²SCAN", "starting_structure": "a calculated one from the Materials Project"}, "values": {"mean_charges_e": {"Na": 0.9, "Ti": 2.37, "As": 2.86, "O": -1.23}, "charges_of_unlike_sites_e": {"O1": -1.25, "O2": -1.25, "O3": -1.12, "O4": -1.25, "O5": -1.26}, "mean_basin_volumes_Å3": {"Na": 8.4, "Ti": 6.9, "As": 7.5, "O": 14.7}}, "ground_state": {"method": "r²SCAN", "program": "our DFT code", "energy_above_hull_meV_per_atom": 0, "magnetic_order": "none"}, "run_times": {"this_property": ["Our DFT code, r²SCAN single point with Bader charges (32 atoms, 120 k-points): 18 s on 16 vCPUs (AMD EPYC)."]}}